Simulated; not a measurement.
{"material": "MgIn on ZnO(0001)", "family": "contacts to zinc oxide and gallium oxide", "design": {"semiconductor": "ZnO", "face": "(0001)", "contact": "MgIn"}, "name": "MgIn on ZnO(0001)", "semiconductor": "ZnO", "semiconductor_face": "(0001)", "contact": "MgIn", "contact_structure": "relaxed from COD 1538230", "contact_space_group": "P4/mmm", "spin": "none, so any magnetic order is left out", "terminating_element": null, "segregated_element": null, "method": "Periodic cells of alternating semiconductor and contact, each with two interfaces and its own orientation of the contact, which takes the strain. The learned potential PET-MAD chose each cell's endings and arrangement. Our DFT code then relaxed all but the semiconductor's middle in r²SCAN (PAW, 480 eV). A barrier joins r²SCAN's Fermi level to the bulk's HSE06 band edges through the electrostatic potential in that middle, with spin–orbit coupling in the valence edge. It is the named face's, and the interface energy is the mean of that face's and the opposite one's. The interface energy is against the bulk semiconductor and the strained contact, whose strain energy is the learned potential's, at the chemical potentials given, which are in the middle of any range that is left free, and against the pure element for any added atoms. That with no reservoir has each cell at the potentials that favour it least, of those that the two crystals allow. A relaxation has settled once its forces are under 0.12 eV/Å and the next step promises under 0.03 eV, or once they are under 0.35 eV/Å and two steps have gained under 0.03 eV.", "check_against_measurements": {"summary": "This method failed its comparison with measurements on such contacts. Against published electron barriers of 28 contacts on ZnO and β-Ga₂O₃, it was 0.57 eV off (root mean square), and 0.28 eV too low on average. The difference between two contacts was 0.75 eV off, which is worse than the 0.25 eV of predicting none, as it makes barriers vary with the metal far more than measured ones do. Compounds and interface energies are unchecked. That comparison came before the search was made to favour stoichiometric faces, and a rerun of most of its cases was still worse than predicting none. The calculated gaps of ZnO and β-Ga₂O₃ are only 2.50 and 4.19 eV, against a measured 3.35 (as quoted in Allen's thesis, University of Canterbury, 2008) and 4.88 (as quoted by Mock et al., Physical Review B 96, 245205, 2017), so hole barriers are probably too low. So these values are this method's, and aren't known to be a real contact's.", "properties": {}}, "notes": ["on this polar face the barrier is rough, as the potential's slope in the semiconductor's middle is followed in a straight line to the face", "every interface is clean and at 0 K; the search lets the outer 3 to 4 Å of each crystal mix, which for a reactive metal can take up most or all of the contact, as that may be only 11 Å thick", "the search is short and can miss the lowest arrangement, and the barriers have no image lowering or band bending", "the k-mesh is shifted to leave out the zone's centre, so states at a band's very edge aren't sampled; a negative barrier means that the Fermi level lies in the band, and its size is rough", "VASP supplied the band edges' small steps from the k-mesh to the true extrema, and the spin–orbit shift", "in choosing the cells, any more or less O than a stoichiometric face has was priced at whichever end of the semiconductor's range of chemical potentials favours it least", "the search could add or remove outer atoms, so the element that meets the contact needn't be the one that usually ends this face"], "caution": "Some of these results are doubtful; see the notes after them.", "electron_barrier_eV": -1.09, "hole_barrier_eV": 3.59, "hse06_band_gap_eV": 2.5, "interface_energy_J_per_m2": -3.89, "interface_energy_with_no_reservoir_J_per_m2": -1.6, "values_are": "means over the cells", "cells_without_a_result": 0, "barrier_standard_error_eV": 0.27, "barrier_standard_error_is": "from the 0.27 eV by which such a contact's cells usually scatter", "chemical_potentials_against_the_elements_eV": {"Zn": -1.64, "O": -1.64, "Mg": -0.14, "In": -0.14}, "cells": [{"contact_face": "(101)", "contact_strains_percent": [3.1, 0.8], "area_angstrom2": 36.3, "formula": "In9Mg13O40Zn34", "electron_barrier_eV": -1.09, "hole_barrier_eV": 3.59, "interface_energy_J_per_m2": -3.89, "rough_electron_barrier_at_the_opposite_face_eV": 0.44, "depth_of_the_deepest_atom_whose_bonding_differs_from_the_bulks_angstrom": 5.4, "k_mesh": [6, 6, 1], "largest_force_eV_per_angstrom": 0.311, "relaxation_settled": true, "thickest_mixed_layer_angstrom": 0.7, "contact_atoms": 22, "contact_atoms_over_3.6_angstrom_from_the_semiconductors": 8, "structure_from_the_learned_potential": {"lattice_angstrom": [[6.478, 0.0, 0.0], [-3.239, 5.61, 0.0], [-0.073, 1.791, 36.807]], "species": ["In", "In", "Mg", "Mg", "O", "O", "O", "O", "Zn", "Zn", "Mg", "Mg", "O", "O", "O", "O", "Zn", "Zn", "Zn", "Zn", "O", "O", "O", "O", "Zn", "Zn", "Zn", "Zn", "O", "O", "O", "O", "Zn", "Zn", "Zn", "Zn", "O", "O", "O", "O", "Zn", "Zn", "Zn", "Zn", "O", "O", "O", "O", "Zn", "Zn", "Zn", "Zn", "O", "O", "O", "O", "Zn", "Zn", "Zn", "Zn", "Zn", "Zn", "Zn", "Zn", "O", "O", "O", "O", "Zn", "Zn", "Zn", "Zn", "O", "O", "O", "O", "Mg", "Mg", "Mg", "Mg", "O", "O", "O", "O", "Mg", "In", "In", "In", "In", "In", "Mg", "Mg", "In", "In", "Mg", "Mg"], "cartesian_positions_angstrom": [[1.598, 2.786, -12.957], [0.022, 5.627, -12.969], [-0.012, 0.009, -12.794], [4.842, 2.779, -12.792], [3.244, 5.597, -10.83], [-1.618, 2.824, -10.828], [0.004, 5.602, -10.732], [1.623, 2.82, -10.721], [-0.008, 1.858, -10.138], [3.25, 1.868, -10.124], [-1.621, 4.682, -10.128], [1.631, 4.692, -10.115], [-0.005, 1.866, -8.175], [-1.624, 4.675, -8.171], [1.625, 4.682, -8.158], [3.245, 1.872, -8.16], [1.618, 2.81, -7.519], [-0.002, 5.605, -7.509], [-1.617, 2.812, -7.503], [-3.237, 5.607, -7.495], [0.0, 0.002, -5.535], [4.859, 2.807, -5.54], [-0.001, 5.611, -5.542], [1.618, 2.806, -5.55], [1.617, 4.673, -4.904], [3.236, 1.871, -4.905], [-1.619, 4.675, -4.901], [0.001, 1.873, -4.902], [1.619, 4.675, -2.929], [3.239, 1.87, -2.929], [-1.619, 4.675, -2.929], [0.0, 1.87, -2.929], [0.0, 0.0, -2.296], [4.858, 2.805, -2.296], [0.0, 5.61, -2.296], [1.619, 2.805, -2.296], [0.0, 0.0, -0.316], [4.858, 2.805, -0.316], [0.0, 5.61, -0.316], [1.619, 2.805, -0.316], [1.619, 4.675, 0.316], [3.239, 1.87, 0.316], [-1.619, 4.675, 0.316], [0.0, 1.87, 0.316], [1.619, 4.675, 2.296], [3.239, 1.87, 2.296], [-1.619, 4.675, 2.296], [0.0, 1.87, 2.296], [0.0, 0.0, 2.929], [4.858, 2.805, 2.929], [0.0, 5.61, 2.929], [1.619, 2.805, 2.929], [0.013, 0.016, 4.964], [4.849, 2.814, 4.868], [-0.016, 5.617, 4.954], [1.616, 2.782, 4.966], [1.619, 4.672, 5.373], [3.272, 1.884, 5.629], [-1.622, 4.645, 5.652], [-0.049, 1.898, 5.664], [3.177, -0.008, 8.088], [-3.195, 5.613, 8.127], [1.605, 2.727, 8.114], [4.868, 2.778, 7.98], [1.613, 4.654, 8.597], [-1.625, 4.628, 8.792], [-0.015, 1.85, 8.805], [3.248, 1.851, 8.764], [1.609, 4.644, 10.663], [-1.622, 4.635, 10.773], [-0.009, 1.843, 10.783], [3.239, 1.841, 10.751], [4.847, 2.771, 11.378], [3.21, 5.564, 11.344], [0.016, 5.573, 11.354], [1.622, 2.8, 11.354], [4.853, 2.77, 13.348], [3.222, 5.567, 13.328], [0.006, 5.575, 13.344], [1.622, 2.78, 13.345], [-1.627, 4.644, 13.889], [-0.001, 1.831, 13.888], [3.238, 1.837, 13.94], [1.616, 4.642, 14.027], [1.618, 4.642, 16.0], [-1.618, 4.674, 16.168], [0.024, 1.827, 16.168], [3.232, 1.834, 16.211], [1.654, 0.908, 18.976], [0.122, 3.768, 18.775], [4.898, 0.911, 18.768], [3.274, 3.73, 18.768], [3.196, 5.547, 21.439], [4.845, 2.754, 21.346], [-0.049, 5.528, 21.406], [1.562, 2.745, 21.395]]}, "structure_relaxed_in_r2scan": {"lattice_angstrom": [[6.478, 0.0, 0.0], [-3.239, 5.61, 0.0], [0.011, 1.757, 36.809]], "species": ["In", "In", "Mg", "Mg", "O", "O", "O", "O", "Zn", "Zn", "Mg", "Mg", "O", "O", "O", "O", "Zn", "Zn", "Zn", "Zn", "O", "O", "O", "O", "Zn", "Zn", "Zn", "Zn", "O", "O", "O", "O", "Zn", "Zn", "Zn", "Zn", "O", "O", "O", "O", "Zn", "Zn", "Zn", "Zn", "O", "O", "O", "O", "Zn", "Zn", "Zn", "Zn", "O", "O", "O", "O", "Zn", "Zn", "Zn", "Zn", "Zn", "Zn", "Zn", "Zn", "O", "O", "O", "O", "Zn", "Zn", "Zn", "Zn", "O", "O", "O", "O", "Mg", "Mg", "Mg", "Mg", "O", "O", "O", "O", "Mg", "In", "In", "In", "In", "In", "Mg", "Mg", "In", "In", "Mg", "Mg"], "cartesian_positions_angstrom": [[1.635, 2.813, -12.929], [0.046, 5.62, -12.968], [-0.023, 0.008, -12.777], [4.827, 2.772, -12.776], [3.242, 5.597, -10.809], [-1.618, 2.827, -10.809], [-0.005, 5.596, -10.7], [1.618, 2.814, -10.67], [-0.012, 1.859, -10.135], [3.248, 1.861, -10.129], [-1.627, 4.683, -10.115], [1.625, 4.694, -10.113], [-0.01, 1.864, -8.151], [-1.628, 4.674, -8.149], [1.626, 4.684, -8.144], [3.246, 1.871, -8.14], [1.618, 2.807, -7.534], [-0.001, 5.606, -7.515], [-1.619, 2.809, -7.505], [-3.238, 5.609, -7.494], [-0.001, 0.002, -5.52], [4.857, 2.806, -5.527], [-0.002, 5.611, -5.534], [1.617, 2.806, -5.545], [1.615, 4.673, -4.912], [3.233, 1.872, -4.913], [-1.62, 4.676, -4.908], [0.001, 1.875, -4.909], [1.619, 4.675, -2.929], [3.239, 1.87, -2.929], [-1.619, 4.675, -2.929], [0.0, 1.87, -2.929], [0.0, 0.0, -2.296], [4.858, 2.805, -2.296], [0.0, 5.61, -2.296], [1.619, 2.805, -2.296], [0.0, 0.0, -0.316], [4.858, 2.805, -0.316], [0.0, 5.61, -0.316], [1.619, 2.805, -0.316], [1.619, 4.675, 0.316], [3.239, 1.87, 0.316], [-1.619, 4.675, 0.316], [0.0, 1.87, 0.316], [1.619, 4.675, 2.296], [3.239, 1.87, 2.296], [-1.619, 4.675, 2.296], [0.0, 1.87, 2.296], [0.0, 0.0, 2.929], [4.858, 2.805, 2.929], [0.0, 5.61, 2.929], [1.619, 2.805, 2.929], [0.059, -0.025, 4.869], [4.936, 2.756, 5.013], [0.085, 5.565, 5.023], [1.678, 2.784, 4.864], [1.749, 4.61, 5.733], [3.27, 1.85, 5.383], [-1.583, 4.649, 5.371], [0.128, 1.808, 5.789], [3.174, -0.0, 8.298], [-3.411, 5.706, 7.981], [1.41, 2.844, 7.972], [4.828, 2.789, 8.325], [1.537, 4.676, 8.83], [-1.745, 4.705, 8.6], [-0.076, 1.867, 8.933], [3.119, 1.911, 8.598], [1.562, 4.66, 10.774], [-1.703, 4.686, 10.74], [-0.051, 1.86, 10.868], [3.15, 1.883, 10.728], [4.764, 2.817, 11.332], [3.172, 5.58, 11.402], [-0.074, 5.619, 11.336], [1.578, 2.811, 11.423], [4.808, 2.788, 13.34], [3.187, 5.583, 13.384], [-0.039, 5.596, 13.352], [1.58, 2.795, 13.41], [-1.658, 4.652, 13.872], [-0.054, 1.852, 13.878], [3.206, 1.852, 13.925], [1.566, 4.668, 14.037], [1.552, 4.658, 16.023], [-1.676, 4.709, 16.173], [-0.02, 1.84, 16.221], [3.186, 1.841, 16.224], [1.547, 0.949, 18.968], [0.026, 3.832, 18.768], [4.855, 0.966, 18.724], [3.204, 3.779, 18.774], [3.267, 5.545, 21.442], [4.936, 2.756, 21.376], [0.016, 5.515, 21.45], [1.641, 2.726, 21.484]]}}], "notes_on_the_results": {"notes": ["in cell 1 one or more of the contact's atoms have at least four O neighbours, as in their oxide, which the mixed layer's thickness can miss; the barrier is that of this reacted interface", "in cell 1 the two interfaces together hold much more O than the semiconductor's formula gives, as the search could add and remove atoms; a real contact with less O to draw on could have another barrier", "at electron barriers under 0.37 eV the Fermi level is inside r²SCAN's own conduction band, whose electrons may hold the barrier up", "a negative interface energy may mean that the two crystals gain by reacting, or may come from where a free chemical potential was put in its range. The barrier is that of the arrangements found, and another search could give a different one", "the search could add or remove atoms at the chemical potentials given, as if from a reservoir, and the interface energy includes what that gained; had the two crystals been their only source, with pure elements left over, the same cells would give −1.60 J/m², or less if those elements reacted in turn"]}, "run_times": ["structure search with the learned potential PET-MAD (96 atoms): 450 s on 16 vCPUs (AMD EPYC).", "r²SCAN relaxation in our DFT code (96 atoms): 87 s on 16 vCPUs (Intel Xeon).", "r²SCAN single point in our DFT code (96 atoms): 508 s on 16 vCPUs (Intel Xeon)."]}